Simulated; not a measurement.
{"formula": "Sc4As3Se", "space_group": "Cmmm", "property": "surface energy and work function", "of": {"face": "(0 1 0)", "terminations": ["Sc2AsSe, with Sc2As2 at 2.73 Å beneath it as cut", "Sc2As2, with Sc2AsSe at 2.73 Å beneath it as cut"]}, "method": {"name": "r²SCAN on a slab", "program": "dft", "known_error": "In our r²SCAN tests, work functions were 0.2 eV too low on average and up to 0.7 (37 faces of 16 crystals), and five elements' mean surface energies within 21% of measurement; compounds' are untested."}, "notes": ["The surface stress is rough: in our test on one face of a metal, it went from 0.8 to 1.9 N/m with the mesh and the thickness.", "The cut breaks 10.0 Sc–As (2.70 to 2.73 Å) and 3.3 Sc–Se (2.77 Å) bonds per nm², for the two new faces together.", "The slab's two sides differ, so its energy and stress are their means, and any pair of numbers is in the order of the terminations.", "The slab is bare and stoichiometric. A learned potential (PET-OMat) chose its cut and starting positions, from which r²SCAN relaxed it, with its middle held. A reconstruction may have been missed, and no other thickness was tried."], "values": {"mean_surface_energy_J_per_m2": 0.7, "work_function_eV": [3.37, 3.77], "mean_tensile_surface_stress_averaged_over_directions_N_per_m": 1.7, "outer_atoms_move_out_from_slab_middle_A": [{"Sc": -0.17, "As": 0.14, "Se": 0.13}, {"Sc": -0.1, "As": 0.08}]}, "structure": {"cell": {"a": 7.749, "b": 10.932, "c": 3.865}, "sites": [["Sc", "4g", 0.2578, 0, 0], ["Sc", "4j", 0, 0.2533, 0.5], ["As", "2c", 0.5, 0, 0.5], ["As", "4e", 0.25, 0.25, 0], ["Se", "2d", 0, 0, 0.5]], "relaxed_in": "r²SCAN", "starting_structure": "a calculated one from the Alexandria database", "slab": {"atoms": 24, "thickness_A": 16.4, "surface_cell": {"a": 3.86, "b": 7.75, "gamma": 90.0}}}, "ground_state": {"method": "r²SCAN", "program": "dft", "energy_above_hull_meV_per_atom": 1, "magnetic_order": "none"}, "run_times": {"this_property": ["The learned potential PET-OMat, first guess at the structure, which DFT may not use (8 atoms): 8 s on 4 vCPUs (AMD EPYC).", "The learned potential PET-OMat, screening and relaxations of candidate slabs, 3 runs (at most 112 atoms): from 18 s (1 face) to 85 s (13 faces) on 16 vCPUs (Intel Xeon), summing to 2.2 min.", "r²SCAN relaxation in a fixed cell, 2 runs (cell with vacuum, 4 steps): 82 s (24 atoms, 50 k-points) and 2.4 min (32 atoms, 25 k-points) on 4 vCPUs (Intel Xeon).", "r²SCAN single point, 4 runs: from 21 s (8 atoms, 1,176 k-points) to 3.3 min (24 atoms, 98 k-points, cell with vacuum) on 4 vCPUs, summing to 5.9 min.", "r²SCAN relaxation in a fixed cell (32 atoms, 30 k-points, cell with vacuum, 4 steps): 48 s on 16 vCPUs (AMD EPYC).", "r²SCAN single point, 2 runs: 35 s (16 atoms, 693 k-points) and 45 s (32 atoms, 63 k-points, cell with vacuum) on 16 vCPUs (AMD EPYC).", "Together these used 1.8 vCPU-hours.", "These runs were for 3 cuts of its faces together."]}}